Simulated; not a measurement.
{"formula": "BiTeCl", "space_group": "P6_3mc", "property": "relaxed structure and ground state", "method": {"name": "r²SCAN", "program": "VASP 6.6.1", "in_general": "The crystal is relaxed with density functional theory in VASP, a plane-wave PAW code, using r²SCAN, a meta-GGA functional, with spin. DFT starts from a learned potential's guess (PET-MAD or PET-OMat) where that lies near the starting structure, and from the starting structure too where the guess goes far. A few collinear magnetic orders are tried wherever a moment survives, and the relaxation keeps the starting symmetry unless such an order lowers it. All this is at 0 K, for perfectly ordered crystals, without zero-point energy, spin–orbit coupling, a Hubbard U or long-range dispersion forces. VASP gives the energies, forces and stresses, and our own optimiser moves the atoms and the cell, with the stress corrected for the finite cutoff.", "caveats": ["Spin–orbit coupling, which is left out, may narrow or close this gap. In our tests on 266 insulators with bismuth, pooled over methods from PBE and r²SCAN to hybrids and G₀W₀, it took 0.45 eV off the gap in the median, and up to 1.7."]}, "values": {"volume_Å3_per_atom": 34.74, "density_g_per_cm3": 5.93, "formation_energy_eV_per_atom": -0.692, "cohesive_energy_eV_per_atom": 2.63, "band_gap_eV": 1.63, "least_direct_gap_eV": 1.68, "magnetic_order": "none"}, "structure": {"cell": {"a": 4.285, "c": 13.107}, "sites": [["Bi", "2b", "1/3", "2/3", 0], ["Te", "2b", "1/3", "2/3", 0.3671], ["Cl", "2a", 0, 0, 0.1267]], "relaxed_in": "r²SCAN", "starting_structure": "a calculated one from the Materials Project", "before_relaxation": {"space_group": "P6_3mc", "cell": {"a": 4.284, "c": 13.09}, "sites": [["Bi", "2b", "1/3", "2/3", 0], ["Te", "2b", "1/3", "2/3", 0.3668], ["Cl", "2a", 0, 0, 0.126]]}}, "notes_on_the_results": {"notes": ["Relaxed BiTeCl: space group P6_3mc, 6 atoms in the primitive cell, 34.74 Å³ per atom, 5.93 g/cm³", "Neighbours: Bi has 3 Cl at 2.98 Å and 3 Te at 3.03 Å. Te has 3 Bi at 3.03 Å. Cl has 3 Bi at 2.98 Å.", "The strongest bonds, judged by their lengths, form layers, and the shortest contact between those is Te–Cl at 4.01 Å.", "Formation energy: −0.692 eV per atom, from rhombohedral Bi (space group R-3m), trigonal Te (space group P3_121) and Cl₂ molecules.", "Magnetism: no moments survive from a start with parallel spins.", "Band gap (r²SCAN): 1.63 eV, indirect, from a point near k = (0.07, 0, 0) to Γ. At their nearest, the two edges' k-points lie 0.11 Å⁻¹ apart. The least direct gap is 1.68 eV, at Γ. Spin–orbit coupling, which is left out, may narrow or close this gap. In our tests on 266 insulators with bismuth, pooled over methods from PBE and r²SCAN to hybrids and G₀W₀, it took 0.45 eV off the gap in the median, and up to 1.7. Here k is in the reciprocal axes of the conventional cell."]}, "run_times": {"this_calculation": ["VASP, r²SCAN single point (6 atoms, 50 k-points, spin-polarised, light settings): 2.0 min on 4 vCPUs (AMD EPYC).", "The learned potential PET-OMat, finite-difference Hessian to precondition DFT's relaxation, 2 runs (6 atoms): 7 to 8 s each on 4 vCPUs (AMD EPYC).", "VASP, r²SCAN relaxation, 2 runs (6 atoms): 5.8 min (147 k-points, 3 steps) and 6.6 min (50 k-points, 4 steps) on 4 vCPUs (AMD EPYC).", "VASP, r²SCAN single point with band energies (6 atoms, 54 k-points, bands at 75 k-points): 5.2 min on 4 vCPUs (AMD EPYC).", "Together these used 80 vCPU-minutes."]}}